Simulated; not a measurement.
{"step": "H2O* + O* → 2 OH*", "face": "RuAl(110)", "about": "Part of a network of reactions for the thermal atomic layer deposition of RuAl on itself. The slab was cut from the crystal at rev-vdW-DF2's lattice (a = 2.993 Å), and is 6.3 Å thick, with its lowest 50% of atoms held and Al and Ru outermost. In rev-vdW-DF2 its surface energy is 42% above that of the lowest face that was tried, (100), at chemical potentials midway between those of the film's equilibria with its two neighbouring solids. In rev-vdW-DF2's tests of this slab with Cl, CO and an adatom, a finer k-mesh than the energies' moved an energy of adsorption by up to 0.007 eV (0.4%), a wider cell (where the site was the same) by 0.01 eV (0.6%), and more held layers by 0.05 eV (2.7%), where the percentages are of those energies' mean size. The clean slab has no moment in rev-vdW-DF2, but r²SCAN+rVV10 has a magnetic state that is 1 meV an atom lower, which isn't used.", "method": "Plane-wave PAW DFT in our DFT code. rev-vdW-DF2 made the structures and vibrations, from starts that learned potentials proposed, and r²SCAN+rVV10, optB88-vdW and RPBE are single points on those structures. optB88-vdW is close kin to rev-vdW-DF2, so their agreement shows little, and RPBE has no dispersion, so it binds large fragments too weakly. A star marks what is adsorbed. Each fragment is alone in its cell on a clean face, where a film that grows is crowded and rough. Energies are electronic, with no zero-point energy unless they say so. The slab is Al32Ru32, with its lowest 32 atoms held, in a cell of 1.01 nm² by 22.5 Å, with a dipole correction. Its k-mesh is 2×2 shifted for structures and 3×3 for energies, which are extrapolated from a Gaussian smearing of 0.2 eV. Each energy had a search for lower electronic states. rev-vdW-DF2's also tested for a magnet, and the other methods have spin only where it found one. Wavenumbers are with the slab held still, so by the reduced mass the stretch of a bond to one of its atoms is too low, by up to about half where that atom is much the lighter. Reactants and products are each at their lowest found, and apart, from runs that aren't among those timed here. Atoms count as bonded within 1.22 times the sum of their covalent radii plus 0.1 Å, and hollows of different stacking aren't told apart.", "search": "The learned potential PET-MAD began 18 scans and 40 guesses with the bonds half made, and refined the lowest, which it also tried at 24 other places. Another learned potential climbed from 32 copies of the lowest tops. DFT tried 3 of the lowest paths, and a lower one may exist. Moves between sites and conformers are taken to be faster than the step. One calculator jumped between all these structures, which is the likely cause of any warning on its trajectory's energy.", "known_errors": ["Against 15 barriers of small molecules on Ru, Rh, Ir and NiAl, derived from measurements (three are those of functionals that match molecular beams, one of them RPBE), the mean absolute error was 0.41 eV (46% of the mean size) in rev-vdW-DF2, 0.50 (55%) in r²SCAN+rVV10, 0.35 (39%) in optB88-vdW and 0.16 (18%) in RPBE. On average rev-vdW-DF2 put the 7 from the gas 0.56 eV (77%) too low, the 5 splittings on the surface 0.29 eV (31%) too low and the 3 recombinations 0.28 eV (22%) too high. In rev-vdW-DF2, 29 differences between them of over 0.2 eV (0.87 on average) were 58% off, and 86% had the right sign. So rev-vdW-DF2 missed our pass mark (0.2 eV and 25%, with differences under 50% off and 85% right in sign). RPBE met it. Trends between faces are barely tested. No measured case had a halogen, a precursor or a large ligand, or was on Mo or a silicide.", "A random 162 steps were searched again on PET-MAD alone, about three times as hard and from another seed. In rev-vdW-DF2 its top was over 0.1 eV lower (about 14% of a typical barrier) in 24, and that much higher in 11. Only 10 of the lower ones were converged saddles that lead to the products, and those were at most 0.5 eV lower.", "As a test of the program alone, VASP made r²SCAN+rVV10 single points on the same structures for 1099 steps of smaller fragments without spin. Its barriers differed from our DFT code's by a mean 0.004 eV (0.6% of their mean size), and by at most 0.03."], "outcome": "The top is a saddle that was converged on DFT's forces, with a negative curvature along its mode. DFT relaxations from its two sides gave the structures before and after it. Those could stop at 0.05 eV/Å, so either may be a shelf and no true minimum.", "top_above_the_reactants_eV": {"rev-vdW-DF2": 0.3, "r²SCAN+rVV10": 0.31, "optB88-vdW": 0.3, "RPBE": 0.48, "range": "0.18 eV, 52% of their mean size (0.01 eV without RPBE)"}, "reaction_energy_eV": {"rev-vdW-DF2": -0.3, "r²SCAN+rVV10": -0.21, "optB88-vdW": -0.34, "RPBE": -0.1, "range": "0.24 eV, 101% of their mean size (0.13 eV without RPBE)", "signs": "agree"}, "rates": {"about": "By transition-state theory, at kT/h over the highest in free energy of the top and the two sides, with no tunnelling, diffusion or count of equivalent paths. Where two fragments meet, a constant is per site, and is to be multiplied by both coverages. The adsorbate's atoms vibrate harmonically on a rigid slab, with imaginary modes and those under 50 cm⁻¹ raised to that, which understates the entropy of what is loosely bound.", "°C": [200, 300, 400], "forward": {"rev-vdW-DF2_zero_point_change_to_the_top_eV": -0.11, "rev-vdW-DF2_prefactor_over_the_top_at_300_°C_per_s": "4.1e+11", "log10_rate_constant_per_s": {"rev-vdW-DF2": [9.6, 9.9, 10.2], "r²SCAN+rVV10": [9.5, 9.9, 10.1], "optB88-vdW": [9.7, 10.0, 10.2], "RPBE": [7.7, 8.4, 8.9], "range": [2.0, 1.6, 1.3], "range_without_RPBE": [0.2, 0.1, 0.1]}}, "backward": {"rev-vdW-DF2_zero_point_change_to_the_top_eV": -0.08, "rev-vdW-DF2_prefactor_over_the_top_at_300_°C_per_s": "1.7e+12", "log10_rate_constant_per_s": {"rev-vdW-DF2": [6.7, 7.6, 8.3], "r²SCAN+rVV10": [7.6, 8.4, 8.9], "optB88-vdW": [6.4, 7.4, 8.1], "RPBE": [7.0, 7.9, 8.5], "range": [1.2, 1.0, 0.8], "range_without_RPBE": [1.2, 1.0, 0.8]}}}, "in_rev-vdW-DF2": {"apart": {"H2O*": "O to 1 Ru", "O*": "O to 1 Al and 2 Ru", "OH*": "O to 2 Al"}, "along_the_path": {"before": {"eV_against_the_top_on_the_structures_mesh": -0.23, "parting_O1–H2_Å": 0.99, "forming_H2–O4_Å": 1.96, "bonded": "O to 1 Al; O to 1 Al and 2 Ru"}, "top": {"eV_against_the_top_on_the_structures_mesh": 0.0, "parting_O1–H2_Å": 1.19, "forming_H2–O4_Å": 1.27, "bonded": "O to 1 Al; O to 1 Al and 2 Ru"}, "after": {"eV_against_the_top_on_the_structures_mesh": -0.42, "parting_O1–H2_Å": 2.81, "forming_H2–O4_Å": 0.97, "bonded": "O to 1 Al and 1 Ru; O to 1 Al and 2 Ru"}}, "at_the_top": {"bonds_to_the_slab_Å": {"O1–Al(s)": [1.98], "O4–Al(s)": [1.81], "O4–Ru(s)": [2.1, 2.33]}, "own_bonds_Å": {"O1–H2": 1.19, "O1–H3": 0.97}, "bader_charge_e": -1.41, "bader_charges_e": {"O1": -1.3, "H2": 0.61, "H3": 0.58, "O4": -1.3}, "work_function_eV": {"clean": 4.91, "with_it": 4.49}, "d_band_centre_of_the_bonded_atoms_when_clean_eV": -0.83, "largest_move_of_a_slab_atom_Å": 0.26, "wavenumbers_cm-1": "929i 129 185 349 374 412 491 650 739 1136 1557 3658", "structure_Å": "O1 0.00 0.00 1.75; H2 0.09 -1.18 1.77; H3 -0.01 0.49 2.59; O4 0.15 -2.32 1.21; Al(s) 0.95 0.53 0.09; Al(s) -1.05 -1.89 -0.08; Ru(s) 1.81 -1.98 -0.04; Ru(s) 0.11 -4.35 0.05"}}, "run_times": ["a search for a fragment's poses with the learned potential PET-MAD (67 atoms): 88 s on 16 vCPUs (AMD EPYC).", "a search for a step's saddles with the learned potential PET-MAD (68 atoms): 602 s on 16 vCPUs (Intel Xeon).", "rev-vdW-DF2 search for a saddle and its ends in our DFT code, with the learned potential PET-MAD choosing the steps (68 atoms): 846 s on 16 vCPUs (AMD EPYC).", "rev-vdW-DF2 relaxation of a slab in our DFT code (64 atoms): 22 s on 16 vCPUs (AMD EPYC).", "rev-vdW-DF2 single point on a slab in our DFT code, with a search for lower electronic states, 3 runs (64 to 68 atoms): 40 to 566 s each on 16 vCPUs (Intel Xeon).", "r²SCAN+rVV10 single point on a slab in our DFT code, with a search for lower electronic states, 2 runs (64 to 68 atoms): 60 to 132 s each on 16 vCPUs (AMD EPYC, Intel Xeon).", "optB88-vdW single point on a slab in our DFT code, with a search for lower electronic states, 2 runs (64 to 68 atoms): 41 to 61 s each on 16 vCPUs (AMD EPYC, Intel Xeon).", "RPBE single point on a slab in our DFT code, with a search for lower electronic states, 2 runs (64 to 68 atoms): 22 to 68 s each on 16 vCPUs (Intel Xeon).", "searches for saddles and their ends with a learned potential, and not DFT (68 atoms): 21 s on one shared H100.", "rev-vdW-DF2 force constants of an adsorbate by finite differences in our DFT code (68 atoms): 469 s on 16 vCPUs (Intel Xeon)."]}